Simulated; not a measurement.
{"formula": "Cu3NbSe2S2", "space_group": "Cmm2", "property": "point defect", "of": {"defect": "N on Se's site"}, "method": {"name": "HSE06 supercell at one k-point, with the atoms held where r²SCAN left them after a search in PBEsol, and corrected for its size", "program": "VASP 6.6.1, with our DFT code for the band gap and the permittivities, and pydefect 0.10.1 for the correction"}, "notes": ["Charges from +3 to −1 were calculated, in a supercell of 48 atoms whose images lie 9.8 Å apart. There, at one mean-value k-point, away from Γ, VASP relaxed 14 defect structures with PBEsol, and then, with r²SCAN, the best at each charge that the defect held. A relaxation stops, often at its first step in the second functional, once it is predicted to gain under 4 meV more in the first or 8 meV in the second, and that gain is counted. One that runs out of steps may have up to 50 meV left. The size correction (after Kumagai and Oba) uses a static permittivity of 6.8 to 6.9 by axis.", "Only the nearest neighbours are listed, so longer bonds may be left out.", "The remaining notes are on the crystal's structure and ground state.", "r²SCAN puts Cu's and Ag's filled d levels too high, so such a compound's gap is typically 0.6 to 1.1 eV too narrow, and can close."], "caution": "Some of these results are doubtful; see the notes after them.", "structure": {"cell": {"a": 7.763, "b": 8.004, "c": 5.568}, "sites": [["Cu", "2a", 0, 0, 0], ["Cu", "4c", 0.25, 0.25, 0.4815], ["Nb", "2a", 0, 0, 0.4952], ["Se", "4d", 0.2585, 0, 0.7445], ["S", "4e", 0, 0.2344, 0.2519]], "relaxed_in": "r²SCAN", "starting_structure": "a calculated one from the Materials Project"}, "values": {"host_band_gap_eV": 2.32, "stable_charges": [0, -1], "transition_levels": [{"charges": "0/-1", "above_valence_band_eV": null, "below_conduction_band_eV": null}]}, "ground_state": {"method": "r²SCAN", "program": "our DFT code", "energy_above_hull_meV_per_atom": 0, "magnetic_order": "none"}, "notes_on_the_results": {"notes": ["VASP then ran HSE06 on three of the defect's structures and on the perfect cell, with the atoms held. Those are the states that were stable in r²SCAN or might become so, and the hybrid hasn't tested any other charge. The valence-band top is the perfect cell's highest level, moved by r²SCAN's step from its k-point to the true top, and the gap of 2.3 eV is HSE06's by our DFT code.", "A carrier that is widely spread in r²SCAN isn't shown to be localised in the hybrid. In so small a cell its exchange with itself and the size correction then make its level too deep, so that isn't settled. In our tests such acceptors came out 0.15 to 0.35 eV deeper than measured.", "As the Fermi level rises through the gap, the defect's charge goes from 0 to −1. (0/−1) isn't settled, and came out 0.56 eV above the valence-band top and 1.76 eV below the conduction-band bottom. No positive state was found to be stable in the gap (though the crossing (+1/0) lies only 0.08 eV inside the valence band).", "Counting from the valence-band top, the study from r²SCAN's energies, in the same gap, has (+1/0) at 0.32 eV; (0/−1) at 0.32 eV. Not all of that study's levels are settled.", "At a charge of −1, it has 1 Nb at 1.88 Å and 3 Cu at 2.06 Å, where Se had 1 Nb at 2.44 Å and 3 Cu at 2.47 Å, and lies 0.6 Å off the site. At a charge of 0, with one unpaired electron and 49% of the atoms' spin on two Cu, one Se and one N, it has 1 Nb at 1.89 Å and 3 Cu at 2.05 Å, where Se had 1 Nb at 2.44 Å and 3 Cu at 2.47 Å, and lies 0.6 Å off the site.", "At a charge of −1, HSE06 leaves a force of 0.9 eV/Å, net of any in the perfect cell, on an atom, so that state might gain up to some tenths of an eV by relaxing."], "on_the_method": {"known_error": "Only two deep acceptors' levels were checked, which were 0.06 and 0.13 eV deeper than measured."}}, "run_times": {"this_property": ["Our DFT code, r²SCAN single point (8 atoms, 48 k-points): 9 s on 4 vCPUs (AMD EPYC).", "Our DFT code, HSE06 single point with band energies (8 atoms, 54 k-points, bands at 7 k-points): 76 s on 16 vCPUs (AMD EPYC).", "Our DFT code, r²SCAN single point with band energies (8 atoms, 108 k-points, bands at 4 k-points): 10 s on 4 vCPUs (AMD EPYC).", "Our DFT code, r²SCAN DFPT Γ-point phonons, permittivity and Born charges with their ground state (8 atoms, 96 k-points, further k-points of its own for the field's response): 42 s on 16 vCPUs (AMD EPYC).", "pydefect, finite-size charge corrections, 17 runs: 2 to 3 s each on 4 vCPUs, summing to 37 s.", "Its runs, timed or not, include those on the perfect crystal, and the semilocal search for the defect's structures."]}}